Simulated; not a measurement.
{"formula": "YCuAgAl", "space_group": "F-43m", "property": "orbital make-up of the electronic states", "method": {"name": "r²SCAN, with Löwdin's projections of the states", "program": "our DFT code", "known_error": "In our tests on 61 crystals, our DFT code and VASP agreed within 0.05 eV on a centre and 1 point on a share nine times in ten, but another choice of orbitals often changes a share by 10 to 60% of itself, and typically moves a centre by 0.1 eV, or by 0.3 for an early metal's d and 0.7 for a metal's p."}, "notes": ["Our DFT code projects the states on free atoms' orbitals, made orthogonal by Löwdin's method, and our own script averages over energy, so counts and shares are approximate.", "A shell's centre is the mean energy of the middle 80% of its filled states, over all its element's atoms, and its marks are the means around their 10% and 90% points. Its count includes its share of the bonds, so a formally empty shell has one too.", "Energies are from the Fermi level, and states are counted down to −12 eV, or −17 for Y 4d and Al 3p. A shell may have gaps between its marks, so its centre is a mean and needn't be a level. Weight in a distant band can pull a mark far out, and the centre too.", "Densities of states are of both spins, and are converged to about 5%, except beside narrow peaks and in dips. Those at the Fermi level are averaged over about 0.1 eV, so beside a steep edge they take in its tail.", "The rest of the states lies in shells that aren't named, such as most elements' outer s, or in no orbital, as between the atoms. Most metals' empty p shells aren't projected on, so their neighbours' counts and shares take in part of that weight.", "The d shell of Y is wide enough to take in part of the neighbours' states, so its weight in the filled states and at the Fermi level can be too high."], "values": {"filled_shells": {"Y 4d": {"electrons_per_atom": 2.5, "centre_eV": -2.34, "lower_mark_eV": -5.9, "upper_mark_eV": -0.3}, "Cu 3d": {"electrons_per_atom": 9.7, "centre_eV": -2.95, "lower_mark_eV": -3.4, "upper_mark_eV": -2.3}, "Ag 4d": {"electrons_per_atom": 9.7, "centre_eV": -5.47, "lower_mark_eV": -6.0, "upper_mark_eV": -4.5}, "Al 3p": {"electrons_per_atom": 2.6, "centre_eV": -2.43, "lower_mark_eV": -5.6, "upper_mark_eV": -0.4}}, "states_at_the_fermi_level_per_eV_per_atom": 0.34, "mean_states_per_eV_per_atom_in_ranges_from_the_fermi_level": {"−1.5 to 0 eV": 0.51, "−0.3 to 0 eV": 0.45, "0 to 0.3 eV": 0.27, "0 to 1.5 eV": 0.26}, "shares_at_the_fermi_level_percent": {"Y 4d": 48, "Al 3p": 27, "Cu 3d": 7, "Ag 4d": 4, "the rest": 13}, "states_at_the_fermi_level_per_eV_per_atom_of_its_element": {"Y 4d": 0.65, "Cu 3d": 0.1, "Ag 4d": 0.057, "Al 3p": 0.37}}, "structure": {"cell": {"a": 6.626}, "sites": [["Y", "4a", 0, 0, 0], ["Cu", "4c", 0.25, 0.25, 0.25], ["Ag", "4d", 0.75, 0.75, 0.75], ["Al", "4b", 0.5, 0.5, 0.5]], "relaxed_in": "r²SCAN", "starting_structure": "a calculated one from the Open Quantum Materials Database"}, "ground_state": {"method": "r²SCAN", "program": "our DFT code", "energy_above_hull_meV_per_atom": 102, "magnetic_order": "none"}, "notes_on_the_results": {"notes": ["Within 1.5 eV of the Fermi level the density of states, per eV and atom and averaged over about 0.1 eV, is highest (0.60) at −0.40 eV. Within 1.5 eV of the Fermi level it is lowest (0.19) at +0.55 eV."]}, "run_times": {"this_property": ["Our DFT code, r²SCAN single point with density of states (4 atoms, 9×9×9 k-mesh, 17×17×17 k-mesh for the density of states): 12 s on 4 vCPUs (AMD EPYC)."]}}